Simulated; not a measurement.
{"formula": "WN2", "space_group": "Fd-3m", "property": "dielectric response", "method": {"name": "r²SCAN perturbation theory, at 0 K", "program": "dft"}, "notes": ["In our tests on crystals that have gaps under 1.5 eV and no Pb or Bi, the electronic permittivity was up to 40% off.", "The indices and the reflectance, at normal incidence, hold well below the gap and above the vibrations, and the polarisability is by Clausius and Mossotti's relation.", "Tensors have x along a and y in the plane of a and b, and a Born tensor is that of the atom at its site's listed position, with a row for each direction of the field.", "The listed frequencies are harmonic, at Γ and transverse, with each degenerate set given once. Stability away from Γ wasn't calculated.", "The values leave out spin–orbit coupling."], "caution": "Some of these results are doubtful; see the notes after them.", "structure": {"origin_choice": 2, "cell": {"a": 8.504}, "sites": [["W", "8a", 0.125, 0.125, 0.125], ["N", "16c", 0, 0, 0]], "relaxed_in": "r²SCAN", "starting_structure": "a calculated one from the Materials Project"}, "values": {"static_permittivity": 23.9, "electronic_permittivity": 8.64, "ionic_permittivity": 15.2, "refractive_index": 2.94, "principal_refractive_indices": [2.939, 2.939, 2.939], "birefringence": 0.0, "reflectance_below_the_gap": 0.242, "electronic_polarisability_Å3_per_formula_unit": 13.2, "static_permittivity_tensor": [[23.9, 0, 0], [0, 23.9, 0], [0, 0, 23.9]], "electronic_permittivity_tensor": [[8.64, 0, 0], [0, 8.64, 0], [0, 0, 8.64]], "born_charges_e": [{"site": "W", "mean": 10.27}, {"site": "N", "mean": -5.13, "tensor": [[-5.13, -4.44, -4.44], [-4.44, -5.13, -4.44], [-4.44, -4.44, -5.13]]}], "infrared_active_frequencies_cm-1": [343, 648], "permittivity_that_each_adds": [0.06, 15.2], "other_optical_frequencies_cm-1": [65, 302, 369, 1251], "highest_polar_longitudinal_frequency_cm-1": 1076}, "ground_state": {"method": "r²SCAN", "program": "dft", "energy_above_hull_meV_per_atom": 166, "magnetic_order": "none"}, "notes_on_the_results": {"notes": ["The k-mesh may be coarse for the vibrations. It wasn't refined further, since a small error in their forces would change the static permittivity by under 4%.", "The least direct gap is only 0.96 eV in r²SCAN, whose gaps are usually too narrow, so the electronic permittivity and the figures that grow with it may be too large. In our tests r²SCAN's ε∞ was 7% above measurement in GaAs, but 29% in Cu₂O, whose band edge has d states.", "Of the 15.2 that the ions add to the mean permittivity, 15.2 comes from the vibration at 648 cm⁻¹ (kinetic energy 95% N). The polar vibrations' mean frequency, weighted by what each adds and taken over inverse squares, is 648 cm⁻¹.", "The lowest optical vibration's kinetic energy is 100% N, and the highest one's 100% N.", "The structure's symmetry forbids piezoelectricity.", "The remaining notes are on the crystal's structure and ground state.", "The crystal's relaxation began in space group Pna2_1 with 12 atoms in the primitive cell, and ended within 0.03 Å of the higher symmetry of space group Fd-3m.", "Another structure of this formula, one from the Materials Project in space group P6_3/mmc, lies 59 meV per atom below the crystal.", "At its size, the gap in r²SCAN is typically 20 to 40% too narrow, by our tests, and can be under half the real one."], "on_the_method": {"known_error": "In our tests against measurements, in r²SCAN, electronic permittivities over 5, in transition metals' compounds, were typically 16% too high (12 crystals), and static ones from 20 to 40 were 16% off (20, mostly measured at room temperature)."}}, "run_times": {"this_property": ["r²SCAN DFPT Γ-point phonons, permittivity and Born charges with their ground state (6 atoms, 5×5×5 k-mesh, 8×8×8 k-mesh for the density and further k-points of its own for the field's response): 99 s on 4 vCPUs (Intel Xeon)."]}}